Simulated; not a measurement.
{"formula": "TiO2", "space_group": "P4_2/mnm", "property": "the elastic constants, and the bulk, shear and Young's moduli", "method": {"name": "small strains, starting from the crystal as relaxed in vdW-DF3-opt2", "program": "VASP 6.6.1", "run_in": "vdW-DF3-opt2", "as_run": ["VASP strained the relaxed crystal, in vdW-DF3-opt2."], "in_general": "The cell is strained slightly along each independent direction, its atoms are relaxed, and the elastic constants are read from the stresses, in the ground state's own method and magnetic order. The moduli are Hill's means for a dense polycrystal at 0 K. They say how a perfect crystal gives at first, and nothing of when it yields or breaks. Our DFT code, VASP or ABINIT gives the forces and stresses, and our own scripts fit the constants to them. Outside our DFT code they also relax the atoms, and they correct VASP's stress for its cutoff."}, "notes": ["VASP strained the relaxed crystal, in vdW-DF3-opt2."], "caution": "Some of these results are doubtful; see the notes after them.", "values": {"bulk_modulus_in_GPa": 222, "shear_modulus_in_GPa": 109, "Young's_modulus_in_GPa": 282}, "structure": {"cell": {"a": 4.608, "c": 2.953}, "sites": [["Ti", "2a", 0, 0, 0], ["O", "4f", 0.3043, 0.3043, 0]], "relaxed_in": "vdW-DF3-opt2", "starting_structure": "a measured one from the Crystallography Open Database"}, "notes_on_the_results": {"notes": ["Elastic constants in GPa (atoms relaxed under strains of about 1%, x along a and y in the plane of a and b): C₁₁ = 270, C₁₂ = 194, C₁₃ = 156, C₃₃ = 488, C₄₄ = 120, C₆₆ = 226.", "A polycrystal, by Hill's mean: bulk modulus 222 GPa, shear modulus 109 GPa, Young's modulus 282 GPa, Poisson's ratio 0.29. The crystal is so anisotropic that the mean is only a rough guide, since Reuss's and Voigt's bounds put the shear modulus between 91.0 and 128 GPa."]}, "run_times": {"this_calculation": ["The learned potential PET-OMat, finite-difference Hessian to precondition DFT's relaxation, 5 runs (6 atoms): 8 to 9 s each on 4 vCPUs (AMD EPYC), summing to 44 s.", "VASP, vdW-DF3-opt2 relaxation in a fixed cell for the elastic constants, 5 runs (6 atoms, 300 k-points): from 40 s (2 steps) to 2.0 min (4 steps) on 16 vCPUs (AMD EPYC), summing to 6.5 min.", "Together these used 1.8 vCPU-hours."]}}